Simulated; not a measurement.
{"formula": "Cs3LaEr2Se6", "space_group": "C2/m", "property": "refractive index and optical absorption", "method": {"name": "r²SCAN+rVV10 by independent particles, moved to HSE06's gap, without excitons, local fields, phonons or spin–orbit coupling", "program": "our DFT code", "known_error": "We have no test with 4f electrons held in the core, and in our tests on 54 other crystals with direct gaps over 1.2 eV, it missed the refractive index measured below the gap by 3% on average."}, "notes": ["The 4f electrons of Er are held in the core, so every transition from or to them is missing, and the real crystal can absorb light below these onsets. r²SCAN+rVV10 misplaces the f levels of La, so the transitions from or to them are unreliable.", "The onsets share the error of HSE06's gap. In our tests on six semiconductors with 4f electrons in the core, HSE06's gap was narrower than the measured one, mostly an edge of absorption, by 0.35 eV on average and by up to 0.6.", "Coordinates of k are in the reciprocal axes of the conventional cell.", "The remaining notes are on the crystal's structure and ground state.", "Er is calculated as trivalent, with its 4f electrons held in the core, so their moment and levels are left out. Its PAW file is pslibrary's, regenerated with an added f projector that was set by agreement with VASP.", "The gap in r²SCAN+rVV10 is usually too narrow, but the 4f levels that are left out, above all Pr's and Tb's, can really lie inside a wide gap, and make the real one narrower still."], "values": {"refractive_index_at_long_wavelengths": 2.27, "electronic_permittivity": 5.13, "refractive_index_at_589_nm": 2.41, "refractive_index_at_589_nm_by_polarisation": {"perpendicular to the ab plane": 2.34, "along b": 2.44, "along a": 2.44}, "birefringence_at_long_wavelengths": 0.072, "birefringence_at_589_nm": 0.1, "abbe_number": 11, "onset_of_direct_absorption_at_1_per_μm_eV": 3.26, "onset_above_band_gap_eV": 0.57, "onset_of_direct_absorption_at_10_per_μm_eV": 3.41, "direct_absorption_at_589_nm_per_μm": 0, "efficiency_of_an_ideal_solar_cell_0.5_μm_thick_by_direct_absorption_percent": 2.2}, "structure": {"cell": {"a": 7.384, "b": 12.785, "c": 8.669, "beta": 106.51}, "sites": [["Cs", "2a", 0, 0, 0], ["Cs", "4g", 0, 0.3368, 0], ["La", "2d", 0, 0.5, 0.5], ["Er", "4h", 0, 0.167, 0.5], ["Se", "4i", 0.2141, 0, 0.6865], ["Se", "8j", 0.2369, 0.3259, 0.6881]], "relaxed_in": "r²SCAN+rVV10", "starting_structure": "a calculated one from the Alexandria database"}, "ground_state": {"method": "r²SCAN+rVV10", "program": "our DFT code", "energy_above_hull_meV_per_atom": 8, "magnetic_order_without_4f_moments": "none"}, "notes_on_the_results": {"notes": ["Every transition is moved up by 0.50 eV, which makes the least direct gap 3.07 eV, as in HSE06. The band gap in HSE06 is 2.70 eV, and without phonons nothing is absorbed between the two.", "The transition across r²SCAN+rVV10's least direct gap, at a point near k = (0.5, 0.39, −0.5), is weak: its Kane energy 2|p|²/m is 0.04 eV, as a mean over polarisations. The first transition at that point whose mean Kane energy is 1 eV or more lies 0.25 eV higher.", "The polarisations' onsets lie close together: their spread, from where one reaches 1 per μm to where all do, is 0.02 eV.", "Up to 10 eV, the mean ε₂, smoothed by 0.1 eV, has peaks of 5.9 at 4.1 eV and 8.4 at 7.1 eV.", "Sunlight (AM1.5G) offers 4.0 mA/cm² above the band gap of 2.70 eV, of which a film 500 nm thick on a mirror, with no reflection at its front, absorbs 1.0 by direct transitions. With only the radiative loss of a perfect absorber with that gap, a film's efficiency would be 2.2%. With so indirect a gap a real film also absorbs with a phonon's help, as silicon does, and could be far more efficient."]}, "run_times": {"this_property": ["Our DFT code, HSE06 single point with band energies (12 atoms, 3×3×3 k-mesh, bands at 7 k-points): 4.9 min on 16 vCPUs (Intel Xeon).", "Our DFT code, r²SCAN+rVV10 single point with independent-particle optics (12 atoms, 48 k-points, 168 bands, k·p interpolation between the k-points): 2.5 min on 4 vCPUs (Intel Xeon).", "Our DFT code, r²SCAN+rVV10 single point with independent-particle optics (12 atoms, 48 k-points, 1 k-point for the optics, 50 empty bands): 76 s on 4 vCPUs (Intel Xeon).", "Together these used 94 vCPU-minutes."]}}